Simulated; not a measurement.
{"formula": "PbTe", "space_group": "Fm-3m", "property": "point defect", "of": {"defect": "interstitial H"}, "method": {"name": "r²SCAN+rVV10 supercell at one k-point, searched from several starting structures in PBEsol, corrected for its size, and set against HSE06's band edges, with the energies of the states that are stable or nearly so from a larger supercell of 128 atoms", "program": "VASP 6.6.1, with our DFT code for the band edges and the permittivity, and pydefect 0.10.1 for the correction", "known_error": "Hydrogen's levels were 0.07 eV from measured ones on average in eight semiconductors; formation energies were 0.5 eV off for Schottky and Frenkel pairs, nearly all in halides, and a like calculation of neutral oxygen vacancies was 0.8 eV off; those tests had no larger supercell."}, "notes": ["Charges from +1 to −1 were calculated, in a supercell of 54 atoms whose images lie 13.8 Å apart. There, at one mean-value k-point, away from Γ, VASP relaxed ten defect structures with PBEsol, and then, with r²SCAN+rVV10, the best at each charge that the defect held. A relaxation stops, often at its first step in the second functional, once it is predicted to gain under 4 meV more in the first or 8 meV in the second, and that gain is counted. One that runs out of steps may have up to 50 meV left. The size correction (after Kumagai and Oba) uses a static permittivity of over 200.", "H₂ is taken as no richer than at 1000 K and 1 bar, and all else is at 0 K.", "Only the nearest neighbours are listed, so longer bonds may be left out.", "The remaining notes are on the crystal's structure and ground state.", "The ground state's two gaps alone don't show whether spin–orbit coupling has inverted the bands.", "Without spin–orbit coupling, the gap in r²SCAN+rVV10 of a compound of Pb, Bi or Po can be far wider than the real one, as it is in PbTe and Bi₂Te₃.", "With spin–orbit coupling a gap in r²SCAN+rVV10 is usually too narrow, unless the bands are inverted, so it needn't be nearer the real one than the gap without."], "values": {"host_band_gap_eV": 1.15, "stable_charges": [1, -1], "transition_levels": [{"charges": "+1/-1", "above_valence_band_eV": 0.78, "below_conduction_band_eV": 0.36}], "formation_energy_with_fermi_level_at_valence_band_top_eV": {"+1": 1.25, "-1": 2.82}, "formation_energy_with_fermi_level_in_mid_gap_eV": 1.82, "growth_for_these_energies": {"favours_the_defect": "most", "chemical_potentials_from_elements_at_0_K_eV": {"H": -0.71}, "in_equilibrium_with": ["H₂ gas at 1000 K and 1 bar"]}}, "structure": {"cell": {"a": 6.492}, "sites": [["Pb", "4a", 0, 0, 0], ["Te", "4b", 0.5, 0.5, 0.5]], "relaxed_in": "r²SCAN+rVV10", "starting_structure": "a measured one from the Crystallography Open Database"}, "ground_state": {"method": "r²SCAN+rVV10", "program": "our DFT code", "energy_above_hull_meV_per_atom": 0, "magnetic_order": "none"}, "notes_on_the_results": {"notes": ["Aligned by the mean electrostatic potential, HSE06's valence-band top lies 0.13 eV below r²SCAN+rVV10's, and its conduction-band bottom 0.01 eV above r²SCAN+rVV10's, whose gap is 1.02 eV with the supercell's settings. These values leave out spin–orbit coupling, which narrows the ground state's gap by 0.93 eV. Unless it is said below, a deep level stays put while those edges move, so its depth changes by that edge's shift.", "With r²SCAN+rVV10, VASP also relaxed the states that are stable or nearly so in a larger supercell, of 128 atoms whose images lie 18.4 Å apart, and corrected them likewise. That changed their energies by +0.03 eV at +1, +0.06 eV at 0 and +0.10 eV at −1. The results include those changes, while the structures and any other state's energy are the first cell's. Counting from the valence-band top, the first cell alone gave (+1/−1) at 0.75 eV.", "The level (+1/−1) takes more than one electron at once (negative U), and there the charge 0 lies 0.36 eV higher by a hydrogen-like estimate.", "At a charge of +1, it has 1 Te at 1.73 Å. At a charge of −1, it has 2 Pb at 2.09 Å."]}, "run_times": {"this_property": ["Our DFT code, r²SCAN single point, 2 runs (2 atoms): 3 s (8×8×8 k-mesh) and 6 s (5×5×5 k-mesh) on 4 vCPUs (Intel Xeon).", "Our DFT code, r²SCAN single point with band energies, 3 runs (2 atoms): from 3 s (5×5×5 k-mesh, bands at 47 k-points) to 5 s (5×5×5 k-mesh, bands at 13 k-points) on 4 vCPUs, summing to 12 s.", "Our DFT code, HSE06 single point with band energies (2 atoms, 6×6×6 k-mesh, bands at 1 k-point): 8 s on 16 vCPUs (AMD EPYC).", "Our DFT code, r²SCAN DFPT Γ-point phonons, permittivity and Born charges with their ground state (2 atoms, 7×7×7 k-mesh, 11×11×11 k-mesh for the density and further k-points of its own for the field's response): 38 s on 4 vCPUs (AMD EPYC).", "Our DFT code, r²SCAN DFPT Γ-point phonons with their ground state (2 atoms, 11×11×11 k-mesh): 12 s on 4 vCPUs (AMD EPYC).", "pydefect, finite-size charge corrections, 12 runs: 2 s each on 4 vCPUs, summing to 24 s.", "Its runs, timed or not, include those on the perfect crystal, and any on an element, but not those behind its hull of competing phases."]}}